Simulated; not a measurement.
{"material": "amorphous SiO₂/largely crystalline HfO₂ with an oxide layer of 50% Nb and 50% Zr", "family": "dipole layers between amorphous silica and largely crystalline hafnia", "design": {"dopant": "Nb", "codopant": "Zr", "share": 50}, "added_cations_1e14_per_cm2": {"Nb": 3.63, "Zr": 3.63}, "method": "Learned potentials made this structure. NEP89 quenched the two films, and PET-MAD relaxed them, and then, with every mass set to 25 u, melted the middle of the stack at 5000 K, held it at 3200 K for 4.5 ps, cooled it to 1400 K in 9 ps and then to 100 K, and relaxed it. r²SCAN at 500 eV (PAW, Γ point, dipole correction) then relaxed it for up to 12 steps, towards 0.12 eV/Å. Atoms tagged 0 stayed where the potentials put them, and those tagged 2 moved as one body. The undoped stacks' and crystalline oxides' values were calculated beforehand in the DFT code, with the same PAW files. A threshold shift is the vacuum step of a blank, which is the same stack with a layer of HfO₂, less this stack's.", "check_against_measurements": "This method missed its check: for six elements, differences between mean shifts were 0.32 V off, where 0.25 was allowed and predicting no change gives 0.44. That supports a large change's direction, and not its size. The other quantities are unchecked. No measured shift was compared for Nb. No measured shift was compared for Zr.", "limits": "There is no silicon channel, gate metal or fixed charge, and the layer was put at the interface by hand. The potentials have no explicit long-range electrostatics. PET-MAD's energies favour large dipoles more than r²SCAN's do, so it probably exaggerates differences between layers. The slab's free faces can set its gap. The melt's height is fixed by an assumed volume for each oxide, which the added thickness mostly repeats.", "note": "This is one small glass. Its step scatters from glass to glass by 0.6 to 1.2 V, depending on the layer, so only the mean of many is a prediction. A state's shares are as the DFT code divides it among the atoms, and another division would give other shares.", "zero_of_the_shifts": "The blank only adds HfO₂ to HfO₂, which should shift nothing, yet its vacuum step lies 0.26 ± 0.05 V from that of the stack with no layer, for an unknown cause. So the zero of these shifts is unsure by about that much, and those from the blank were mostly more negative than the measured ones. This layer's mean shift is negative from the blank and positive from the stack with no layer, so the calculation doesn't show which way it moves a threshold.", "threshold_shift_of_all_cells_V": {"mean": -0.132, "standard_error": 0.067, "cells": 126, "mean_from_the_stack_with_no_layer": 0.133}, "r2SCAN": {"vacuum_step_hafnia_less_silica_eV": -1.117, "slab_gap_eV": 3.481, "highest_filled_state_shares": {"O": 0.95, "Si": 0.0, "Hf": 0.05, "Zr": 0.0, "Nb": 0.0}, "lowest_empty_state_shares": {"O": 0.31, "Si": 0.0, "Hf": 0.04, "Zr": 0.04, "Nb": 0.61}, "threshold_shift_V": -0.028, "largest_force_left_eV_per_angstrom": 0.101, "dopants": {"Nb": {"effective_coordination_number": 4.55, "oxygen_bond_angstrom": 1.909, "share_of_its_oxygens_on_Si": 0.12, "share_of_its_oxygens_on_Hf": 0.47}, "Zr": {"effective_coordination_number": 5.25, "oxygen_bond_angstrom": 2.048, "share_of_its_oxygens_on_Si": 0.16, "share_of_its_oxygens_on_Hf": 0.63}}, "Si_O_Si_bridges": 45, "oxygens_on_one_Si": 6, "O_O_bonds": 0}, "structure_from_the_learned_potentials": {"cell_angstrom": [10.5, 10.5, 30.0], "elements": "O O O O O O O O O Si O O Si Si O Si Si Si O O O O O O O Si O O O O O Si O O O O O O O O O O Si Si Si O Si O O O Si O O O Si Si O O Si Si Si O Si O Si Si O O Si O Si Si O Hf O O Hf Hf Hf O O Hf Hf O O O O Hf O O O O Hf Hf Hf Hf Hf O O O O Hf Hf O O O Hf O Hf O O O Hf Hf O O Hf O O Hf O Hf O O O Hf Hf O O O O O O Hf O O O O O O O O O O O O O Zr O Zr O O O O Nb O O O Zr Zr Nb Nb Nb O O O O O O O", "tags": "01101110110101000101001000100111001000011100110111111101000100000100111121112212122111121122111111222112222212221121222222121221111122122212111111111111111111111111111111", "positions_angstrom": [[2.528, 2.356, 8.012], [2.779, 8.047, 11.23], [9.302, 0.489, 10.756], [9.384, 2.866, 5.739], [1.335, 2.61, 18.433], [3.024, 2.683, 12.241], [1.71, 8.397, 20.133], [5.701, 1.542, 8.397], [5.073, 1.868, 10.863], [1.628, 7.921, 10.134], [9.777, 0.232, 6.009], [0.709, 6.721, 10.69], [1.121, 2.605, 8.786], [8.4, 1.75, 11.279], [4.651, 5.591, 5.469], [5.046, 5.304, 8.624], [5.757, 1.38, 6.784], [9.768, 9.604, 10.047], [10.267, 6.33, 7.825], [7.466, 1.093, 12.426], [6.161, 8.542, 8.127], [0.676, 4.146, 8.629], [4.842, 8.494, 12.664], [8.3, 8.687, 6.457], [2.06, 7.514, 8.61], [2.782, 2.344, 6.393], [3.38, 0.1, 11.886], [6.246, 7.569, 5.684], [6.214, 5.723, 7.592], [9.14, 8.219, 10.718], [0.872, 9.365, 10.157], [9.615, 6.664, 10.93], [2.756, 3.814, 5.705], [6.211, 10.37, 6.31], [7.513, 2.31, 10.052], [10.495, 1.789, 7.944], [9.468, 9.701, 8.463], [2.093, 6.323, 6.3], [4.251, 1.66, 6.171], [4.72, 9.27, 10.091], [1.249, 2.198, 10.323], [6.624, 7.789, 10.935], [6.706, 8.83, 6.63], [8.045, 3.649, 6.326], [3.922, 9.134, 11.498], [5.01, 1.433, 13.434], [3.29, 5.213, 6.288], [6.446, 6.252, 13.145], [9.085, 3.106, 11.881], [4.841, 6.645, 9.501], [4.126, 1.523, 12.094], [5.54, 4.026, 9.478], [7.178, 8.626, 13.629], [9.33, 5.871, 12.334], [1.117, 7.121, 7.339], [6.599, 1.57, 13.697], [1.428, 1.684, 5.744], [7.371, 4.934, 5.497], [9.78, 4.975, 8.591], [1.456, 2.653, 11.862], [6.162, 5.963, 5.986], [6.855, 2.518, 6.349], [9.676, 9.382, 6.892], [8.59, 4.231, 7.765], [10.389, 1.69, 6.313], [5.669, 8.049, 9.604], [3.717, 4.89, 7.818], [0.492, 8.458, 6.647], [6.302, 7.755, 12.56], [9.037, 5.54, 9.902], [5.952, 2.474, 9.673], [9.852, 4.338, 12.654], [3.491, 9.085, 24.531], [6.993, 3.665, 18.293], [9.115, 2.562, 18.444], [7.051, 9.699, 17.004], [1.742, 2.684, 24.1], [1.743, 7.933, 24.098], [3.472, 3.973, 18.411], [6.994, 6.644, 24.467], [7.068, 2.289, 16.804], [3.491, 5.269, 23.0], [5.242, 7.932, 24.099], [9.671, 10.474, 16.084], [7.461, 5.073, 16.523], [6.902, 0.555, 14.935], [7.019, 5.642, 20.945], [10.496, 0.019, 23.0], [3.396, 2.777, 20.147], [2.028, 9.842, 14.41], [10.49, 3.835, 24.524], [5.241, 9.399, 22.711], [1.741, 1.448, 20.288], [8.708, 1.454, 20.363], [5.322, 6.379, 20.265], [0.044, 9.15, 19.427], [0.867, 4.126, 15.604], [8.577, 4.953, 18.979], [10.493, 6.645, 24.467], [3.494, 1.395, 24.473], [1.743, 4.148, 22.709], [10.347, 1.268, 17.508], [5.073, 1.494, 20.236], [8.745, 9.403, 22.707], [1.745, 1.422, 22.519], [8.746, 6.674, 22.513], [8.742, 2.682, 24.093], [10.493, 9.086, 24.525], [7.121, 9.234, 19.159], [6.99, 3.833, 24.52], [5.239, 1.42, 22.513], [6.994, 1.393, 24.464], [8.702, 6.588, 20.339], [1.728, 6.514, 20.397], [5.242, 6.671, 22.515], [9.438, 9.806, 13.708], [5.241, 2.683, 24.094], [8.742, 4.152, 22.706], [8.748, 1.423, 22.511], [10.492, 5.268, 22.998], [1.745, 6.67, 22.515], [6.993, 0.017, 22.998], [0.026, 0.118, 20.917], [3.492, 3.836, 24.526], [4.918, 4.931, 15.151], [6.992, 5.268, 22.998], [3.492, 0.018, 23.004], [10.449, 5.538, 20.865], [5.624, 0.163, 18.761], [2.782, 3.961, 16.497], [3.522, 5.742, 20.861], [3.463, 0.349, 20.814], [1.745, 9.397, 22.707], [8.744, 7.935, 24.095], [7.066, 0.16, 20.837], [3.492, 6.643, 24.47], [10.493, 1.394, 24.47], [5.24, 4.15, 22.704], [8.76, 8.563, 20.348], [6.993, 9.084, 24.524], [0.64, 2.06, 15.739], [0.895, 4.15, 12.148], [10.229, 7.144, 18.768], [10.471, 2.662, 20.655], [1.817, 5.824, 15.032], [0.711, 1.611, 12.832], [5.416, 4.814, 18.906], [6.772, 4.935, 14.613], [3.652, 6.067, 17.7], [10.496, 4.06, 19.169], [4.998, 2.43, 18.169], [6.94, 3.118, 13.971], [1.788, 5.009, 19.072], [8.955, 0.071, 18.786], [8.196, 9.398, 15.039], [5.572, 8.235, 19.906], [1.114, 0.206, 18.639], [4.11, 7.674, 15.362], [8.878, 6.392, 17.262], [0.415, 0.458, 14.383], [3.191, 9.27, 15.759], [3.487, 5.894, 15.894], [5.942, 0.813, 16.955], [10.327, 4.83, 17.06], [7.571, 7.253, 18.554], [2.117, 8.825, 17.037], [9.797, 4.232, 14.262], [8.714, 7.744, 15.784], [6.994, 2.6, 20.045], [4.29, 0.307, 16.178]]}, "structure_after_r2SCAN": {"cell_angstrom": [10.5, 10.5, 30.0], "elements": "O O O O O O O O O Si O O Si Si O Si Si Si O O O O O O O Si O O O O O Si O O O O O O O O O O Si Si Si O Si O O O Si O O O Si Si O O Si Si Si O Si O Si Si O O Si O Si Si O Hf O O Hf Hf Hf O O Hf Hf O O O O Hf O O O O Hf Hf Hf Hf Hf O O O O Hf Hf O O O Hf O Hf O O O Hf Hf O O Hf O O Hf O Hf O O O Hf Hf O O O O O O Hf O O O O O O O O O O O O O Zr O Zr O O O O Nb O O O Zr Zr Nb Nb Nb O O O O O O O", "tags": "01101110110101000101001000100111001000011100110111111101000100000100111121112212122111121122111111222112222212221121222222121221111122122212111111111111111111111111111111", "positions_angstrom": [[2.528, 2.356, 8.012], [2.778, 8.044, 11.23], [9.298, 0.487, 10.747], [9.384, 2.866, 5.739], [1.294, 2.587, 18.436], [3.012, 2.679, 12.248], [1.653, 8.385, 20.179], [5.701, 1.542, 8.397], [5.049, 1.864, 10.856], [1.627, 7.916, 10.134], [9.777, 0.232, 6.009], [0.705, 6.716, 10.685], [1.121, 2.605, 8.786], [8.389, 1.739, 11.277], [4.651, 5.591, 5.469], [5.046, 5.304, 8.624], [5.757, 1.38, 6.784], [9.768, 9.599, 10.048], [10.267, 6.33, 7.825], [7.463, 1.077, 12.428], [6.161, 8.542, 8.127], [0.676, 4.146, 8.629], [4.84, 8.487, 12.663], [8.3, 8.687, 6.457], [2.06, 7.514, 8.61], [2.782, 2.344, 6.393], [3.38, 0.091, 11.899], [6.246, 7.569, 5.684], [6.214, 5.723, 7.592], [9.138, 8.214, 10.712], [0.869, 9.359, 10.161], [9.614, 6.66, 10.928], [2.756, 3.814, 5.705], [6.211, 10.37, 6.31], [7.495, 2.304, 10.062], [10.495, 1.789, 7.944], [9.468, 9.701, 8.463], [2.093, 6.323, 6.3], [4.251, 1.66, 6.171], [4.723, 9.266, 10.094], [1.245, 2.194, 10.324], [6.63, 7.79, 10.94], [6.706, 8.83, 6.63], [8.045, 3.649, 6.326], [3.922, 9.129, 11.498], [5.012, 1.446, 13.43], [3.29, 5.213, 6.288], [6.425, 6.235, 13.141], [9.081, 3.096, 11.866], [4.843, 6.644, 9.502], [4.115, 1.52, 12.096], [5.534, 4.025, 9.479], [7.162, 8.606, 13.642], [9.328, 5.865, 12.327], [1.117, 7.121, 7.339], [6.6, 1.557, 13.7], [1.428, 1.684, 5.744], [7.371, 4.934, 5.497], [9.78, 4.975, 8.591], [1.446, 2.644, 11.867], [6.162, 5.963, 5.986], [6.855, 2.518, 6.349], [9.676, 9.382, 6.892], [8.59, 4.231, 7.765], [10.389, 1.69, 6.313], [5.674, 8.047, 9.608], [3.717, 4.89, 7.818], [0.492, 8.458, 6.647], [6.294, 7.742, 12.565], [9.038, 5.535, 9.901], [5.939, 2.472, 9.677], [9.837, 4.328, 12.645], [3.458, 9.084, 24.542], [6.966, 3.652, 18.3], [9.074, 2.549, 18.466], [7.021, 9.665, 17.011], [1.709, 2.683, 24.112], [1.71, 7.932, 24.109], [3.43, 3.945, 18.378], [6.961, 6.643, 24.478], [7.06, 2.257, 16.827], [3.458, 5.268, 23.011], [5.21, 7.932, 24.11], [9.645, 10.425, 16.1], [7.436, 5.053, 16.532], [6.895, 0.541, 14.942], [6.984, 5.627, 20.951], [10.463, 0.019, 23.011], [3.365, 2.754, 20.127], [1.99, 9.81, 14.444], [10.457, 3.834, 24.535], [5.208, 9.399, 22.722], [1.707, 1.435, 20.291], [8.672, 1.441, 20.377], [5.286, 6.356, 20.28], [0.013, 9.132, 19.437], [0.813, 4.094, 15.591], [8.548, 4.942, 18.988], [10.46, 6.644, 24.478], [3.461, 1.394, 24.484], [1.71, 4.148, 22.72], [10.296, 1.244, 17.522], [5.043, 1.481, 20.236], [8.712, 9.403, 22.718], [1.712, 1.421, 22.53], [8.713, 6.674, 22.524], [8.709, 2.681, 24.105], [10.46, 9.086, 24.536], [7.09, 9.205, 19.159], [6.957, 3.832, 24.531], [5.206, 1.42, 22.524], [6.961, 1.393, 24.475], [8.669, 6.567, 20.356], [1.687, 6.5, 20.41], [5.209, 6.671, 22.526], [9.413, 9.8, 13.715], [5.208, 2.682, 24.105], [8.709, 4.151, 22.717], [8.715, 1.423, 22.522], [10.459, 5.268, 23.01], [1.712, 6.67, 22.526], [6.96, 0.016, 23.009], [-0.011, 0.104, 20.924], [3.46, 3.835, 24.538], [4.904, 4.834, 15.115], [6.959, 5.268, 23.01], [3.46, 0.017, 23.015], [10.414, 5.522, 20.87], [5.61, 0.146, 18.77], [2.722, 3.898, 16.469], [3.485, 5.742, 20.866], [3.429, 0.343, 20.819], [1.712, 9.396, 22.718], [8.711, 7.934, 24.106], [7.042, 0.142, 20.846], [3.459, 6.643, 24.482], [10.46, 1.393, 24.482], [5.207, 4.149, 22.715], [8.731, 8.539, 20.354], [6.96, 9.084, 24.535], [0.562, 2.037, 15.75], [0.882, 4.14, 12.152], [10.212, 7.122, 18.768], [10.441, 2.649, 20.665], [1.779, 5.755, 14.972], [0.709, 1.605, 12.845], [5.376, 4.79, 18.914], [6.769, 4.918, 14.615], [3.625, 6.003, 17.626], [10.471, 4.044, 19.167], [4.966, 2.403, 18.149], [6.965, 3.096, 13.985], [1.771, 4.985, 19.09], [8.919, 0.06, 18.797], [8.176, 9.38, 15.058], [5.538, 8.204, 19.897], [1.074, 0.185, 18.637], [4.055, 7.603, 15.333], [8.858, 6.372, 17.272], [0.388, 0.439, 14.392], [3.179, 9.22, 15.765], [3.46, 5.813, 15.822], [5.917, 0.792, 16.964], [10.311, 4.809, 17.063], [7.558, 7.242, 18.55], [2.126, 8.79, 17.064], [9.747, 4.221, 14.251], [8.687, 7.716, 15.789], [6.952, 2.589, 20.055], [4.28, 0.261, 16.168]]}, "run_times": ["melt and quench of 2 cells with the learned potential PET-MAD, 64 runs (170 atoms): 2,002 to 7,638 s each on 4 vCPUs (AMD EPYC, Intel Xeon).", "r²SCAN relaxation, 128 runs (170 atoms): 120 to 1,322 s each on 16 vCPUs (AMD EPYC, Intel Xeon).", "HSE06 single point, 4 runs (170 atoms): 693 to 792 s each on 16 vCPUs (AMD EPYC)."]}